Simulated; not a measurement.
{"material": "amorphous Ta₀.₆Al₀.₄O₂.₁ on GaN", "family": "amorphous insulators on GaN and silicon carbide", "design": {"channel": "GaN", "host": "Ta", "guest": "Al", "share": 0.4, "nitrogen": 0}, "what": "one cell of amorphous Ta₀.₆Al₀.₄O₂.₁", "formula": "Al14Ta20O71", "method": "Quenched from the melt with the learned potential PET-MAD, which also gave the vibrations, and relaxed with its cell in r²SCAN (our DFT code). The gap with vibrations is from one snapshot, so its difference from the gap at rest is noisy. A gap is at Γ. It passes over one filled level for every 20 anions, and up to as many empty ones that are spread over fewer than ten atoms. The optical permittivity is from r²SCAN in VASP.", "check_against_measurements": {"summary": "Barriers for holes were compared with 18 photoemission values from three groups, mostly of simple oxides on GaN. A change of insulator within one group's values was 0.63 eV off, against 1.03 eV for predicting no change, but among the metal oxides alone it was hardly better than predicting no change. Barriers for electrons failed the same check (1.6 eV off, no better than no change), and oxynitrides, the interface's own dipole and the other properties are unchecked.", "properties": {"barrier for holes": {"bar": "missed, with an error in a change of 0.63 eV, where 0.5 was allowed and predicting no change gives 1.03", "least_change_taken_as_resolved": "0.65 eV"}}, "failed": {"barrier for electrons": "an error in a change of 1.63 eV, against a bar of 0.50 and 1.60 for predicting no change"}}, "known_limit": "Against 12 measured cases on GaN and SiC, ten of this method's conduction edges were within about 0.8 eV, as often high as low. MgO's was about 3 eV too low, and that of an oxide of Al and Ti 1.5 eV too high. So a change in the barrier for electrons between insulators was no better than predicting none.", "caveats": ["By our own rule, a cell is partly crystallised if its cations' strongest Bragg peak is over half a perfect crystal's. Glassy ones have 0.15 to 0.4 of it, and some lie between.", "The hybrid's gaps of these glasses can miss those of real films by about 2 eV either way. Silica's is 9.9 eV against a measured 8.9 (Afanas'ev and Stesmans, 2000), and MgO's barriers on GaN are 2.3 eV for holes and 0.1 for electrons, against a measured 1.2 and 2.8 (Supardan and colleagues, 2019)."], "quench_ps": 14.4, "partly_crystallised": false, "density_g_cm3": 5.855, "optical_permittivity_zz": 3.465, "gap_ev": {"r2scan": 4.197, "hse06": 5.305, "dielectric_dependent_pbe0": 6.444, "dielectric_dependent_pbe0_with_vibrations": 6.069}, "cations": {"Al": {"anions_around": 4.429, "median_bond_angstrom": 1.799}, "Ta": {"anions_around": 5.8, "median_bond_angstrom": 1.974}}, "largest_force_left_ev_angstrom": 0.027, "structure_from_learned_potential": {"lattice_angstrom": [[11.45, 0.0, 0.0], [0.0, 11.45, 0.0], [0.0, 0.0, 11.45]], "sites_fractional": [["Al", 0.1106, 0.356, 0.192], ["O", 0.5353, 0.2162, 0.5137], ["O", 0.3276, 0.379, 0.9163], ["Al", 0.1207, 0.8683, 0.7078], ["O", 0.6292, 0.9208, 0.068], ["O", 0.3055, 0.7422, 0.3067], ["O", 0.3953, 0.006, 0.9306], ["O", 0.5322, 0.8455, 0.8095], ["O", 0.8854, 0.9853, 0.0352], ["O", 0.3808, 0.8948, 0.4621], ["O", 0.9282, 0.557, 0.0704], ["O", 0.1656, 0.1547, 0.4642], ["O", 0.4774, 0.5082, 0.7796], ["O", 0.9447, 0.2668, 0.4682], ["Ta", 0.1588, 0.8223, 0.2512], ["Al", 0.3049, 0.7158, 0.0575], ["O", 0.2338, 0.5276, 0.736], ["O", 0.6418, 0.3848, 0.2941], ["Al", 0.5925, 0.1316, 0.3986], ["Ta", 0.3282, 0.4196, 0.0686], ["O", 0.3535, 0.3008, 0.69], ["Al", 0.7805, 0.5417, 0.5753], ["Ta", 0.5997, 0.8019, 0.9593], ["O", 0.474, 0.602, 0.317], ["O", 0.5623, 0.1748, 0.2525], ["O", 0.5892, 0.3067, 0.7365], ["O", 0.7552, 0.9705, 0.6002], ["Ta", 0.8908, 0.8746, 0.8992], ["O", 0.8708, 0.5779, 0.4441], ["O", 0.3869, 0.6998, 0.6947], ["O", 0.8088, 0.7656, 0.0918], ["O", 0.6414, 0.1979, 0.9915], ["Ta", 0.4534, 0.7828, 0.355], ["Al", 0.6241, 0.9134, 0.2319], ["O", 0.9956, 0.7603, 0.9581], ["Ta", 0.4091, 0.9536, 0.7833], ["O", 0.7597, 0.4354, 0.8381], ["O", 0.2587, 0.3085, 0.1896], ["O", 0.1179, 0.7125, 0.7032], ["Ta", 0.027, 0.5666, 0.4037], ["Al", 0.7238, 0.6761, 0.3732], ["O", 0.3602, 0.0922, 0.1391], ["Al", 0.6192, 0.4533, 0.7764], ["Ta", 0.7887, 0.1362, 0.9967], ["Ta", 0.0538, 0.546, 0.6997], ["Ta", 0.3904, 0.2064, 0.2475], ["O", 0.4534, 0.4943, 0.5409], ["Ta", 0.5091, 0.6238, 0.6218], ["O", 0.9988, 0.3766, 0.7224], ["O", 0.7054, 0.4374, 0.0744], ["Ta", 0.4817, 0.2065, 0.6641], ["Ta", 0.0267, 0.1575, 0.3857], ["Al", 0.7184, 0.0558, 0.7198], ["Ta", 0.782, 0.9591, 0.4401], ["O", 0.7859, 0.3867, 0.6009], ["O", 0.7742, 0.9548, 0.2524], ["O", 0.6134, 0.9787, 0.3897], ["O", 0.7406, 0.153, 0.4358], ["O", 0.662, 0.5766, 0.6848], ["O", 0.8803, 0.2374, 0.9073], ["O", 0.364, 0.0595, 0.6489], ["O", 0.4148, 0.3562, 0.3452], ["O", 0.2292, 0.6747, 0.9267], ["O", 0.1006, 0.5134, 0.5366], ["O", 0.9026, 0.5891, 0.6651], ["O", 0.6326, 0.647, 0.9995], ["O", 0.2642, 0.8682, 0.7792], ["O", 0.5238, 0.7383, 0.5075], ["Ta", 0.7704, 0.5996, 0.0933], ["O", 0.7538, 0.7994, 0.8635], ["O", 0.0434, 0.5412, 0.8651], ["O", 0.7793, 0.0266, 0.8569], ["O", 0.7903, 0.2093, 0.1484], ["O", 0.3745, 0.119, 0.3832], ["O", 0.012, 0.8709, 0.2043], ["O", 0.0459, 0.2226, 0.2365], ["O", 0.7603, 0.5942, 0.2486], ["O", 0.7964, 0.7985, 0.4352], ["O", 0.1582, 0.9426, 0.5825], ["O", 0.6199, 0.7676, 0.2925], ["O", 0.1897, 0.9551, 0.3445], ["O", 0.3673, 0.5724, 0.0873], ["O", 0.8034, 0.1859, 0.6776], ["Al", 0.3872, 0.9472, 0.0887], ["Ta", 0.2701, 0.0117, 0.4861], ["O", 0.2568, 0.8641, 0.1122], ["O", 0.0821, 0.7123, 0.3638], ["O", 0.1498, 0.4496, 0.0703], ["O", 0.99, 0.9133, 0.7763], ["Al", 0.258, 0.6821, 0.774], ["O", 0.5627, 0.0698, 0.7381], ["Ta", 0.8539, 0.3273, 0.7656], ["Al", 0.8716, 0.8886, 0.1588], ["Ta", 0.5229, 0.4687, 0.3847], ["Al", 0.3438, 0.4292, 0.7721], ["O", 0.4398, 0.7948, 0.0196], ["O", 0.1599, 0.6778, 0.136], ["O", 0.4654, 0.9044, 0.2278], ["O", 0.0544, 0.4567, 0.2902], ["Al", 0.8059, 0.2505, 0.5302], ["O", 0.6609, 0.5642, 0.4666], ["O", 0.4711, 0.3311, 0.1168], ["Ta", 0.6459, 0.305, 0.1463], ["Ta", 0.0717, 0.6143, 0.0079], ["O", 0.9385, 0.0206, 0.4133]]}, "structure_after_r2scan": {"lattice_angstrom": [[11.439, -0.147, 0.229], [-0.147, 10.926, 0.142], [0.229, 0.142, 11.655]], "sites_fractional": [["Al", 0.1069, 0.3417, 0.1939], ["O", 0.5382, 0.251, 0.5102], ["O", 0.3348, 0.3812, 0.9206], ["Al", 0.1117, 0.8819, 0.7141], ["O", 0.6403, 0.9564, 0.0702], ["O", 0.3082, 0.74, 0.2869], ["O", 0.4057, 0.0017, 0.9114], ["O", 0.5533, 0.8405, 0.8073], ["O", 0.8888, 0.0001, 0.0267], ["O", 0.3591, 0.8736, 0.4617], ["O", 0.9288, 0.5573, 0.0653], ["O", 0.1868, 0.1655, 0.4465], ["O", 0.4808, 0.526, 0.784], ["O", 0.9525, 0.2431, 0.4706], ["Ta", 0.1598, 0.8292, 0.2448], ["Al", 0.3107, 0.7212, 0.0569], ["O", 0.244, 0.5391, 0.7325], ["O", 0.6304, 0.3887, 0.2936], ["Al", 0.5749, 0.1289, 0.4057], ["Ta", 0.3266, 0.4163, 0.0715], ["O", 0.3547, 0.3011, 0.7007], ["Al", 0.7862, 0.5408, 0.5656], ["Ta", 0.6185, 0.8246, 0.9539], ["O", 0.4742, 0.5971, 0.3349], ["O", 0.562, 0.1701, 0.2554], ["O", 0.5898, 0.313, 0.7377], ["O", 0.7437, 0.944, 0.6034], ["Ta", 0.8983, 0.8673, 0.9116], ["O", 0.8864, 0.5521, 0.4419], ["O", 0.3938, 0.7446, 0.703], ["O", 0.8232, 0.7852, 0.0826], ["O", 0.6123, 0.2073, 0.0027], ["Ta", 0.4488, 0.7832, 0.3468], ["Al", 0.6248, 0.9281, 0.2321], ["O", 0.0161, 0.7621, 0.9539], ["Ta", 0.4135, 0.9364, 0.7701], ["O", 0.7585, 0.4434, 0.8326], ["O", 0.2542, 0.2988, 0.195], ["O", 0.1145, 0.7196, 0.7065], ["Ta", 0.0414, 0.5573, 0.4068], ["Al", 0.7025, 0.6713, 0.3618], ["O", 0.3661, 0.099, 0.1342], ["Al", 0.6216, 0.4665, 0.776], ["Ta", 0.7471, 0.1171, 0.9993], ["Ta", 0.0551, 0.5439, 0.6988], ["Ta", 0.3883, 0.2038, 0.2532], ["O", 0.4499, 0.5068, 0.5571], ["Ta", 0.5117, 0.642, 0.6281], ["O", 0.9946, 0.367, 0.7277], ["O", 0.7037, 0.4458, 0.0719], ["Ta", 0.4844, 0.2144, 0.6608], ["Ta", 0.0393, 0.1344, 0.3871], ["Al", 0.7117, 0.0327, 0.7209], ["Ta", 0.7718, 0.9484, 0.4444], ["O", 0.7881, 0.3782, 0.6003], ["O", 0.7765, 0.9609, 0.2567], ["O", 0.6036, 0.9679, 0.3921], ["O", 0.7275, 0.1435, 0.4455], ["O", 0.6663, 0.5879, 0.6723], ["O", 0.8413, 0.2156, 0.8957], ["O", 0.3693, 0.0536, 0.6366], ["O", 0.3985, 0.3509, 0.3551], ["O", 0.2422, 0.6743, 0.9275], ["O", 0.1133, 0.5129, 0.5414], ["O", 0.9085, 0.5878, 0.6577], ["O", 0.6346, 0.6664, 0.0142], ["O", 0.2493, 0.8806, 0.7842], ["O", 0.5313, 0.7435, 0.5007], ["Ta", 0.7741, 0.6084, 0.0926], ["O", 0.7728, 0.7719, 0.8685], ["O", 0.0525, 0.5357, 0.8635], ["O", 0.7329, 0.9943, 0.8678], ["O", 0.7752, 0.2029, 0.139], ["O", 0.4054, 0.1069, 0.3939], ["O", 0.0197, 0.8896, 0.1976], ["O", 0.0369, 0.2023, 0.2394], ["O", 0.7715, 0.6004, 0.2458], ["O", 0.7838, 0.7808, 0.4333], ["O", 0.1482, 0.9579, 0.5854], ["O", 0.6149, 0.7678, 0.2766], ["O", 0.1847, 0.9661, 0.3444], ["O", 0.3673, 0.5742, 0.0947], ["O", 0.7982, 0.1675, 0.677], ["Al", 0.398, 0.9545, 0.0787], ["Ta", 0.2731, 0.0131, 0.4895], ["O", 0.2627, 0.8734, 0.1053], ["O", 0.0837, 0.7167, 0.3596], ["O", 0.148, 0.4382, 0.07], ["O", 0.9831, 0.93, 0.7824], ["Al", 0.2555, 0.6979, 0.775], ["O", 0.5584, 0.0645, 0.7218], ["Ta", 0.842, 0.3211, 0.7619], ["Al", 0.8799, 0.9107, 0.1584], ["Ta", 0.5165, 0.4544, 0.4025], ["Al", 0.3473, 0.4371, 0.7779], ["O", 0.4548, 0.8069, 0.0207], ["O", 0.1566, 0.6795, 0.1327], ["O", 0.4664, 0.913, 0.2244], ["O", 0.0689, 0.4459, 0.2952], ["Al", 0.81, 0.2365, 0.5319], ["O", 0.6656, 0.5489, 0.4617], ["O", 0.4643, 0.3334, 0.1321], ["Ta", 0.6406, 0.3069, 0.1484], ["Ta", 0.0804, 0.6066, 0.0053], ["O", 0.9342, 0.0001, 0.4237]]}, "run_times": ["r²SCAN and HSE06 on the channel's crystal in our DFT code (4 atoms): 11 s on 16 vCPUs (Intel Xeon).", "melt, quench and vibrations of the glass with PET-MAD, 6 runs (105 atoms): 1,544 to 1,998 s each on 4 vCPUs (AMD EPYC, Intel Xeon).", "r²SCAN relaxation of the glass in our DFT code, 6 runs (105 atoms): 143 to 488 s each on 16 vCPUs (AMD EPYC).", "levels of the glass in our DFT code, once with HSE06 and twice with dielectric-dependent PBE0, 6 runs (105 atoms): 181 to 343 s each on 16 vCPUs (AMD EPYC).", "melt and quench of the insulator on the channel with PET-MAD, 10 runs (289 atoms): 685 to 1,797 s each on 16 vCPUs (AMD EPYC, Intel Xeon).", "r²SCAN relaxation of the stack in our DFT code, 10 runs (379 atoms): 431 to 645 s each on 16 vCPUs (AMD EPYC, Intel Xeon)."]}